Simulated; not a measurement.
{"formula": "Sr2CaSn2", "space_group": "P4/mbm", "property": "magnetic ground state among collinear orders", "method": {"name": "r²SCAN", "program": "dft", "known_error": "On metals with no moment on V to Ni or in an f shell in our tests, it told rightly whether a magnet has a net moment or is an antiferromagnet in 4 of 7, gave moments to 7 of 18 that have no magnetic order, and made weak magnets' moments several times too large. Its competing phases and elements may have used any of our builds. Put on one zero, their energies agreed within 0.13 meV per atom in nine of ten, but about one magnetic run in fifty ended in another state."}, "notes": ["The moments are spins alone, and a site's is that within a sphere whose radius is about 0.4 of its atom's shortest bond.", "The values with spin–orbit coupling rest on a further run, with no atom moved and the spins started along c. All the others leave it out.", "The polarisation is averaged over about 0.1 eV."], "caution": "Some of these results are doubtful; see the notes after them.", "values": {"magnetic_order": "ferromagnetic", "kind_of_order_is_decided_in_this_method": false, "net_moment_μB_per_formula_unit": 0.57, "magnetisation_T": 0.037, "site_moments_μB": {"Sr": 0.04, "Ca": 0.07}, "spin_polarisation_at_fermi_level_percent": 52, "with_spin_orbit": {"net_spin_moment_μB_per_formula_unit": 0.39}, "without_it_on_the_same_k_points": {"net_spin_moment_μB_per_formula_unit": 0.37}, "list_of_orders": [{"order": "parallel spins", "energy_meV_per_magnetic_atom": 0}, {"order": "no moments", "energy_meV_per_magnetic_atom": 20}]}, "structure": {"cell": {"a": 8.513, "c": 4.88}, "sites": [["Sr", "4g", 0.1722, 0.6722, 0], ["Ca", "2b", 0, 0, 0.5], ["Sn", "4h", 0.3782, 0.8782, 0.5]], "relaxed_in": "r²SCAN", "starting_structure": "a calculated one from the Alexandria database"}, "ground_state": {"method": "r²SCAN", "program": "dft", "energy_above_hull_meV_per_atom": 84}, "notes_on_the_results": {"notes": ["By their coarse meshes of k-points, the list's energies can be several meV off.", "The magnetic order is undecided, since a rougher run with opposed spins, which are slight within the atomic spheres, ended near or below parallel spins and wasn't followed up. The values are for the lowest of the other states. DFT often gives a metal weak moments that the real one lacks, so this one's may not be real.", "No state is clearly lower than this one, of those found from six collinear starts. The list's distances and energies, per Sr or Ca atom, are from rougher runs with fewer k-points, on the structure relaxed from parallel spins. With the two compared states relaxed and with the full k-points, the best other state lies 19.4 meV per Sr or Ca atom higher. Most of the moment lies outside the spheres of the atoms that count as magnetic, so these energies aren't couplings between those atoms' spins. One rougher run, whose opposed spins are slight within the atomic spheres, ended 3.1 meV per Sr or Ca atom above parallel spins, and isn't counted among the other states. So parallel spins may lead by less or not at all.", "Its states at the Fermi level have no value with spin–orbit coupling, since the ground state and the further runs with it and without it don't all have the same net moment, which may or may not be the coupling's doing."]}}